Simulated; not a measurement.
{"formula": "ZrTi2Pd8", "space_group": "C2/m", "property": "orbital make-up of the electronic states", "method": {"name": "r²SCAN, with Löwdin's projections of the states", "program": "our DFT code", "known_error": "In our tests on 61 crystals, our DFT code and VASP agreed within 0.05 eV on a centre and 1 point on a share nine times in ten, but another choice of orbitals often changes a share by 10 to 60% of itself, and typically moves a centre by 0.1 eV, or by 0.3 for an early metal's d and 0.7 for a metal's p."}, "notes": ["Our DFT code projects the states on free atoms' orbitals, made orthogonal by Löwdin's method, and our own script averages over energy, so counts and shares are approximate.", "A shell's centre is the mean energy of the middle 80% of its filled states, over all its element's atoms, and its marks are the means around their 10% and 90% points. Its count includes its share of the bonds, so a formally empty shell has one too.", "Energies are from the Fermi level, and states are counted down to −12 eV, or −17 for Zr 4d and Ti 3d. A shell may have gaps between its marks, so its centre is a mean and needn't be a level. Weight in a distant band can pull a mark far out, and the centre too.", "Densities of states are of both spins, and are converged to about 5%, except beside narrow peaks and in dips. Those at the Fermi level are averaged over about 0.1 eV, so beside a steep edge they take in its tail.", "The rest of the states lies in shells that aren't named, such as most elements' outer s, or in no orbital, as between the atoms. Most metals' empty p shells aren't projected on, so their neighbours' counts and shares take in part of that weight."], "structure": {"cell": {"a": 14.079, "b": 3.973, "c": 6.442, "beta": 108.97}, "sites": [["Zr", "2a", 0, 0, 0], ["Ti", "4i", 0.2809, 0, 0.3376], ["Pd", "4i", 0.106, 0, 0.4598], ["Pd", "4i", 0.1807, 0, 0.9152], ["Pd", "4i", 0.3524, 0, 0.7968], ["Pd", "4i", 0.4586, 0, 0.2743]], "relaxed_in": "r²SCAN", "starting_structure": "a calculated one from the Alexandria database"}, "values": {"filled_shells": {"Zr 4d": {"electrons_per_atom": 2.8, "centre_eV": -2.85, "lower_mark_eV": -5.1, "upper_mark_eV": -0.3}, "Ti 3d": {"electrons_per_atom": 2.7, "centre_eV": -2.47, "lower_mark_eV": -4.9, "upper_mark_eV": -0.2}, "Pd 4d": {"electrons_per_atom": 9.3, "centre_eV": -3.29, "lower_mark_eV": -5.0, "upper_mark_eV": -1.5}}, "states_at_the_fermi_level_per_eV_per_atom": 0.57, "mean_states_per_eV_per_atom_in_ranges_from_the_fermi_level": {"−1.5 to 0 eV": 0.71, "−0.3 to 0 eV": 0.61, "0 to 0.3 eV": 0.51, "0 to 1.5 eV": 0.7}, "shares_at_the_fermi_level_percent": {"Ti 3d": 37, "Pd 4d": 26, "Zr 4d": 13, "the rest": 24}, "states_at_the_fermi_level_per_eV_per_atom_of_its_element": {"Zr 4d": 0.79, "Ti 3d": 1.16, "Pd 4d": 0.2}}, "ground_state": {"method": "r²SCAN", "program": "our DFT code", "energy_above_hull_meV_per_atom": 65, "magnetic_order": "none"}, "notes_on_the_results": {"notes": ["Within 1.5 eV of the Fermi level the density of states, per eV and atom and averaged over about 0.1 eV, is highest (1.29) at the lower end of that range. Within 1.5 eV of the Fermi level it is lowest (0.47) at +0.30 eV."]}, "run_times": {"this_property": ["Our DFT code, r²SCAN single point with density of states (11 atoms, 486 k-points, 3,179-point k-mesh for the density of states): 3.3 min on 16 vCPUs (Intel Xeon)."]}}